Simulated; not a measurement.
{"formula": "YP5", "space_group": "P2_1/m", "property": "infrared spectrum", "method": {"name": "r²SCAN, from the harmonic vibrations at Γ and the Born charges", "program": "dft", "known_error": "In our tests of r²SCAN on 200 measured infrared and Raman lines of 41 crystals, half of the frequencies were within 1.6% and nine in ten within 7%, soft ones worst, but no intensity was compared with a measurement."}, "notes": ["By symmetry, the optical modes are 10Ag + 8Bg, seen in Raman spectra alone; and 7Au + 8Bu, seen in infrared spectra alone.", "The lines are at their harmonic, transverse frequencies. Stability away from Γ wasn't calculated. Only some are described one by one, mostly the strongest. Intensities are areas, averaged over directions and for a mole of the formula as it's written. A relative one has the largest as 100, and is null where symmetry forbids the line. Brackets give the direction of the field that is absorbed. Only the main shares of the kinetic energy are given. A line with no motion named may still stretch bonds."], "caution": "Some of these results are doubtful; see the notes after them.", "structure": {"cell": {"a": 4.97, "b": 9.419, "c": 5.367, "beta": 102.24}, "sites": [["Y", "2e", 0.0031, 0.25, 0.3476], ["P", "2e", 0.2811, 0.25, 0.8938], ["P", "4f", 0.288, 0.5287, 0.4035], ["P", "4f", 0.3846, 0.5919, 0.0456]], "relaxed_in": "r²SCAN", "starting_structure": "a calculated one from the Materials Project"}, "values": {"infrared_active_lines": 15, "strongest_line_cm-1": 477, "its_intensity_km_per_mol": 193, "total_intensity_km_per_mol": 783, "highest_polar_longitudinal_frequency_cm-1": 484, "lines": [{"frequency_cm-1": 104, "symmetry": "Ag", "relative_intensity": null, "raman_active": true, "kinetic_energy": "Y 89%"}, {"frequency_cm-1": 146, "symmetry": "Bu (⊥ b)", "relative_intensity": 28, "raman_active": false, "kinetic_energy": "P 65%, Y 35%"}, {"frequency_cm-1": 157, "symmetry": "Bu (⊥ b)", "relative_intensity": 59, "raman_active": false, "kinetic_energy": "P 61%, Y 39%"}, {"frequency_cm-1": 196, "symmetry": "Bu (⊥ b)", "relative_intensity": 15, "raman_active": false, "kinetic_energy": "P 70%, Y 30%"}, {"frequency_cm-1": 208, "symmetry": "Bu (⊥ b)", "relative_intensity": 14, "raman_active": false, "kinetic_energy": "P 85%"}, {"frequency_cm-1": 240, "symmetry": "Au (∥ b)", "relative_intensity": 99, "raman_active": false, "kinetic_energy": "P 70%, Y 30%"}, {"frequency_cm-1": 279, "symmetry": "Bu (⊥ b)", "relative_intensity": 31, "raman_active": false, "kinetic_energy": "P 93%"}, {"frequency_cm-1": 423, "symmetry": "Au (∥ b)", "relative_intensity": 40, "raman_active": false, "kinetic_energy": "P 100%", "motion": "stretches P–P"}, {"frequency_cm-1": 477, "symmetry": "Bu (⊥ b)", "relative_intensity": 100, "raman_active": false, "kinetic_energy": "P 100%", "motion": "stretches P–P"}, {"frequency_cm-1": 506, "symmetry": "Ag", "relative_intensity": null, "raman_active": true, "kinetic_energy": "P 100%", "motion": "stretches P–P"}], "all_absorbing_lines_cm-1": [114, 132, 146, 157, 158, 196, 208, 218, 240, 258, 279, 423, 435, 473, 477], "their_relative_intensities": [1, 0, 28, 59, 2, 15, 14, 4, 99, 3, 31, 40, 2, 6, 100]}, "ground_state": {"method": "r²SCAN", "program": "dft", "energy_above_hull_meV_per_atom": 0, "magnetic_order": "none"}, "notes_on_the_results": {"notes": ["The second strongest line, at 240 cm⁻¹, is 99% as strong as the strongest, so a small error could make them change places.", "The Born charges, as means over directions and each element's atoms, are 2.69 for Y and −0.54 for P.", "The remaining notes are on the crystal's structure and ground state.", "In r²SCAN, a gap as narrow as this crystal's is often half the real one, or less."]}, "run_times": {"this_property": ["r²SCAN DFPT Γ-point phonons, permittivity and Born charges with their ground state (12 atoms, 108 k-points, 192-point k-mesh for the field's response in a reduced basis): 3.1 min on 16 vCPUs (AMD EPYC)."]}}